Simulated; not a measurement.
{"property": "adsorption energy beyond DFT", "adsorbate": "MeNH2", "adsorbate_name": "methylamine", "adsorbate_formula": "CH5N", "surface": "bare Ru(0001)", "series": ["Adsorption of ammonia and the methylamines on bare Ru(0001), changing the number of methyl groups", "Adsorption of ammonia and the primary amines, RNH2, on bare Ru(0001), changing the group R", "Adsorption of MeNH2 on the close-packed faces of bare metals, changing the metal", "Adsorption of MeNH2 on the metals, nitrides and oxides that meet in selective deposition, changing the surface", "Adsorption of MeNH2 on Ru(0001), changing how the surface is ended"], "definition": "The energy of the slab with one adsorbate, less those of the relaxed clean slab and the free adsorbate, so that a negative one means binding. It has no zero-point, thermal or spin–orbit term.", "slab": "The slab was cut from the bulk crystal, with 4 atomic layers. The lowest 2 are held at the bulk's places. Its cell has 64 Ru, and one adsorbate on one side, which is 0.99 per nm².", "structures": "A value beyond DFT is from single points on r²SCAN+rVV10's lattice and structures, and not at its own minimum. The structure with the adsorbate is the lowest found in which it stays whole, from poses that learned potentials proposed. Its N is bonded to 1 Ru of the surface.", "methods": {"RPA": "Exact exchange and the RPA's correlation on PBEsol's orbitals, with PAW, cutoffs of 570 eV for the orbitals and 200 eV for the response, and the DFT code's own corrections for that cutoff and for the mesh. It takes the whole slab, without spin, in a cell 24 Å high, with a shifted 2×2 mesh, and the free adsorbate in a box. The slab has Fermi–Dirac smearing of 0.1 eV.", "the functionals": "Plane-wave PAW DFT, with a dipole correction and Gaussian smearing of 0.2 eV, extrapolated to none. r²SCAN+rVV10 relaxed the slabs at a cutoff of 570 eV with a shifted 2×2 mesh, and their energies are single points with a shifted 3×3 mesh. rev-vdW-DF2, vdW-DF2 and RPBE each relaxed the lowest structure and its references again, with no search of its own (so a looser form may be lower in it) and with the slab scaled to its own lattice, at 510 eV (570 for vdW-DF2). The free adsorbate is in a box, at Γ with 0.01 eV of smearing. The DFT code's cutoffs are the middle of a smooth edge, and its single points have its search for lower electronic states. The slab's runs have no spin."}, "known_errors": {"beyond DFT": "Against 16 measured energies of NH₃ and small organic molecules on Cu, Ag, Au and Pt, RPA erred by 0.12 eV (18%) on average, and missed our marks for changes between like cases; r²SCAN+rVV10 erred by 0.22 eV (31%) in the same cases. In tests of convergence alone, a finer mesh or a higher response cutoff moved the RPA by 0.01 eV (1%) on average.", "the functionals": "Against 16 measured energies of NH₃ and small organic molecules on Cu, Ag, Au and Pt, r²SCAN+rVV10 failed our check. It missed them by 0.22 eV on average (31% of their mean), always binding too strongly, and changes between like cases by 0.22 eV (42%). The other methods' errors in the energies were 11% in rev-vdW-DF2, 34% in vdW-DF2 and 55% in RPBE (4 cases). Against the RPA on its own structures, on Cu, Ru, Mo and TiN, r²SCAN+rVV10 bound molecules more strongly by 0.42 eV on average (44%, in 38 cases), and atoms and radicals by 0.45 eV (12%, in 17). rev-vdW-DF2 did so by 21% and 13%. In 70 random cases, two searches that were at least as thorough as this one differed by over 0.05 eV in five (by up to 1.2 eV, or about 50%), and in a sixth only one of them found a minimum with the molecule whole. So a lower structure is missed in a few per cent or more. In 25 cases, 1.3 to 2 times the area moved the energy by 0.02 eV on average (1%), and 0.19 at most. On ten metallic faces two more held layers moved CO's and O's energies by 0.06 eV on average (2%), and by 0.13 at most."}, "adsorption_energy_eV": {"RPA": -1.25, "r²SCAN+rVV10": -1.52, "rev-vdW-DF2": -1.38, "vdW-DF2": -1.05, "RPBE": -0.68}, "agreement": "All the methods agree on the sign.", "structure": {"about": "In Å, from the slab's nearest atom, with z along the outward normal.", "cell_ang": [[10.788, 0.0, 0.0], [-5.394, 9.343, 0.0], [0.0, 0.0, 23.0]], "adsorbate": ["C 0.00 1.20 2.97", "N 0.00 -0.06 2.20", "H 0.89 1.79 2.70", "H -0.88 1.78 2.70", "H 0.00 1.01 4.04", "H -0.81 -0.61 2.44", "H 0.82 -0.61 2.44"], "nearest_atoms_of_the_slab": ["Ru 0.00 0.00 0.00", "Ru 1.37 2.35 -0.07", "Ru -1.37 2.35 -0.07", "Ru 1.36 -2.36 -0.07", "Ru -1.36 -2.37 -0.07", "Ru 2.72 -0.01 -0.07", "Ru -2.72 -0.01 -0.07", "Ru 0.00 4.66 -0.06", "Ru 4.04 2.33 -0.06", "Ru -4.04 2.33 -0.06"]}, "run_times": ["run that wasn't started on CPUs, after it had got no GPU or failed on one: 2 s on 4 vCPUs (Intel Xeon).", "the RPA on PBEsol's orbitals, in the DFT code, 2 runs (64 to 71 atoms): 193 to 208 s each on one H100.", "the RPA on PBEsol's orbitals, for the free adsorbate, in the DFT code (7 atoms): 20 s on one H200."]}